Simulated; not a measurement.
{"material": "P4/nmm SnO(001) on Pnma GeSe(001)", "family": "junctions of semiconductors and insulators", "design": {"substrate": "GeSe", "film": "SnO", "fit": 1}, "method": "One abrupt interface between two stoichiometric slabs in vacuum, at 0 K, with the film strained to the substrate. Indices are on the axes of each space group's standard setting. Each crystal was relaxed beforehand in r²SCAN+rVV10 in VASP. The learned potential PET-MAD ranked its faces and endings, and with D3 chose the arrangement, and but for magnetic metals and some other magnets set the film's thinning and inner displacements and each slab's far face, which DFT holds as they are. r²SCAN+rVV10 in our DFT code (PAW, 480 eV, dipole correction) relaxed up to 6 Å on each side of the interface, and the same atoms of each slab alone, for up to three pairs of endings. The values are those of the pair with the highest work of separation less the cost of its two cuts, which is the potential's less what the bare slabs gain in DFT. Band edges are those of the unstrained bulk crystals in HSE06, plus any spin–orbit shift from r²SCAN in VASP, lined up by the atoms' potentials in each slab's middle, and followed to the interface along any field there.", "check_against_measurements": {"summary": "The valence offsets were compared with published measurements on 103 pairs, whatever face was measured, and the conduction offsets on 40, many of them derived from measured gaps. They were 0.91 and 0.93 eV off (root mean square). Half of the valence offsets were within 0.38 eV, but 19 missed by over 1 eV, and the worst by 3.9 eV. Sorted afterwards, those with a face that is said to be made neutral by a partly filled plane, or with a warning of a field, did no better than predicting no change, and those with a gap of over 6 eV were about 1.2 eV off. The work and the dipole are unchecked. About a fifth of the library was added after this comparison: most of its magnets, ordered alloys and semimetals, every crystal of over 24 atoms, and those with Pr, Nd or a noble gas.", "properties": {"valence offset": {"bar": "missed, with a mean error in a change of 0.92 eV, against a bar of 0.35 and 1.76 for predicting no change", "least_change_taken_as_resolved": "0.95 eV"}, "conduction offset": {"bar": "missed, with a mean error in a change of 0.70 eV, against a bar of 0.35 and 1.42 for predicting no change", "least_change_taken_as_resolved": "0.95 eV"}}}, "warnings": ["Nothing tests how far the two crystals would react in time, or whether this interface could be grown. Other faces, endings or oxygen contents can give very different values."], "caution": "Some of these results are doubtful; see the notes after them.", "substrate": {"formula": "GeSe", "space_group": "Pnma", "lattice_lengths_A": [10.904, 3.785, 4.571], "face": "(001)", "cells_in_the_ending": 1, "outer_planes_before_relaxing": "Ge, Se₂ at 1.8 Å, Ge at 2.3 Å", "on_the_relaxed_bare_face": "each element's outermost atom lies at a depth of 0.0 Å for Ge and 1.2 Å for Se", "hse06_gap_eV": 1.33, "r2scan_rvv10_gap_without_spin_orbit_coupling_eV": 1.04, "spin_orbit_coupling_included": true, "bare_ionisation_energy_eV": 4.86, "bare_electron_affinity_eV": 3.53}, "film": {"formula": "SnO", "space_group": "P4/nmm", "lattice_lengths_A": [3.797, 3.797, 4.771], "face": "(001)", "cells_in_the_ending": 1, "outer_planes_before_relaxing": "Sn, O₂ at 1.2 Å, Sn at 2.3 Å", "on_the_relaxed_bare_face": "each element's outermost atom lies at a depth of 0.0 Å for Sn and 1.1 Å for O", "note": "The lattice lengths are the unstrained crystal's, and the bare levels the strained film's.", "hse06_gap_eV": 0.24, "r2scan_rvv10_gap_without_spin_orbit_coupling_eV": -0.01, "spin_orbit_coupling_included": true, "bare_ionisation_energy_eV": 4.39, "bare_electron_affinity_eV": 4.15}, "fit": "3 cells of SnO(001) on 1 of GeSe(001), with [100] along [010], in 41.3 Å² and 100 atoms; the film is strained by −0.3% and −4.3% in the plane and +2.0% along its normal", "values": {"valence_offset_eV": 0.29, "conduction_offset_eV": -0.8, "work_of_separation_J_per_m2": 0.36, "shortest_distance_across_A": 3.16, "interface_dipole_eV": -0.19, "alignment": "straddling (type I), with the lower conduction edge in SnO and the higher valence edge in SnO"}, "standard_errors": {}, "definitions": {"valence_offset_eV": "The film's valence edge less the substrate's.", "conduction_offset_eV": "The film's conduction edge less the substrate's.", "work_of_separation_J_per_m2": "The energy to part the interface into two relaxed slabs, with the film still strained.", "shortest_distance_across_A": "The shortest distance between an atom of the substrate and one of the film.", "interface_dipole_eV": "How far joining raises the film's levels against the substrate's, from where a common vacuum level puts them."}, "search": ["the learned potential PET-MAD, with D3's dispersion, relaxed 32 placings, and has a work of separation of 0.32 J/m² for this one", "GeSe ends, before relaxing and in one cell of its face, in Ge, Se₂ at 1.8 Å, Ge at 2.3 Å", "SnO ends, before relaxing and in one cell of its face, in Sn, O₂ at 1.2 Å, Sn at 2.3 Å"], "other_endings": [], "bonding": "shortest distance across 3.16 Å (Sn–Ge, the film's atom first); contacts within 1.17 times their covalent radii and 0.7 Å of both atoms' shortest: none", "structure": {"cell_A": [[3.785, 0.0, 0.0], [0.0, 10.904, 0.0], [0.0, 0.0, 60.48]], "symbols": "Ge Se Se Ge Ge Se Se Ge Ge Se Se Ge Ge Se Se Ge Ge Se Se Ge Ge Se Se Ge Ge Se Se Ge Ge Se Se Ge Ge Se Se Ge Ge Se Se Ge Sn O O Sn Sn O O Sn Sn O O Sn Sn O O Sn Sn O O Sn Sn O O Sn Sn O O Sn Sn O O Sn Sn O O Sn Sn O O Sn Sn O O Sn Sn O O Sn Sn O O Sn Sn O O Sn Sn O O Sn", "substrate_atoms": 40, "positions_from_the_learned_potential_A": [[2.84, 0.51, 6.6], [0.95, 1.53, 7.96], [2.84, 9.2, 7.88], [0.94, 4.1, 8.43], [0.94, 9.58, 9.56], [2.84, 3.81, 10.1], [0.95, 7.09, 10.18], [2.84, 1.29, 10.75], [2.84, 6.82, 11.87], [0.95, 1.61, 12.44], [2.84, 9.29, 12.54], [0.95, 4.11, 13.02], [0.95, 9.56, 14.24], [2.84, 3.84, 14.72], [0.95, 7.06, 14.82], [2.84, 1.34, 15.3], [2.84, 6.8, 16.53], [0.95, 1.61, 17.01], [2.84, 9.29, 17.11], [0.95, 4.11, 17.59], [0.95, 9.56, 18.81], [2.84, 3.84, 19.29], [0.95, 7.06, 19.4], [2.84, 1.34, 19.88], [2.84, 6.8, 21.1], [0.95, 1.61, 21.58], [2.84, 9.29, 21.68], [0.95, 4.11, 22.16], [0.95, 9.56, 23.38], [2.84, 3.84, 23.86], [0.95, 7.06, 23.9], [2.85, 1.36, 24.56], [2.85, 6.75, 25.59], [0.96, 1.6, 26.27], [2.85, 9.28, 26.22], [0.96, 4.09, 26.88], [0.95, 9.53, 27.9], [2.85, 3.75, 28.61], [0.95, 6.98, 28.2], [2.85, 6.07, 29.63], [2.86, 3.22, 53.88], [2.86, 5.04, 52.64], [0.97, 3.23, 52.73], [0.97, 5.04, 51.51], [2.87, 3.22, 48.89], [2.87, 5.04, 47.67], [0.97, 3.22, 47.74], [0.97, 5.04, 46.53], [2.87, 3.22, 44.02], [2.87, 5.04, 42.8], [0.97, 3.22, 42.88], [0.97, 5.04, 41.66], [2.87, 3.22, 39.15], [2.87, 5.04, 37.93], [0.97, 3.22, 38.01], [0.97, 5.04, 36.79], [2.86, 3.18, 34.14], [2.86, 5.05, 33.0], [0.96, 3.22, 32.99], [0.96, 5.07, 31.87], [2.86, 10.49, 53.88], [2.86, 1.41, 52.64], [0.97, 10.5, 52.73], [0.97, 1.41, 51.51], [2.87, 10.49, 48.89], [2.87, 1.4, 47.67], [0.97, 10.49, 47.74], [0.97, 1.4, 46.53], [2.87, 10.49, 44.02], [2.87, 1.4, 42.8], [0.97, 10.49, 42.88], [0.97, 1.4, 41.66], [2.87, 10.49, 39.15], [2.87, 1.4, 37.93], [0.97, 10.49, 38.01], [0.97, 1.4, 36.79], [2.86, 10.53, 34.14], [2.86, 1.41, 32.87], [0.96, 10.51, 33.01], [0.97, 1.4, 31.71], [2.86, 6.86, 53.88], [2.86, 8.68, 52.64], [0.97, 6.86, 52.73], [0.97, 8.68, 51.51], [2.87, 6.86, 48.89], [2.87, 8.67, 47.67], [0.97, 6.86, 47.74], [0.97, 8.67, 46.53], [2.87, 6.86, 44.02], [2.87, 8.67, 42.8], [0.97, 6.86, 42.88], [0.97, 8.67, 41.66], [2.87, 6.86, 39.15], [2.87, 8.67, 37.93], [0.97, 6.86, 38.01], [0.97, 8.67, 36.79], [2.86, 6.88, 34.21], [2.86, 8.68, 32.98], [0.96, 6.86, 33.08], [0.96, 8.67, 31.82]], "relaxed_positions_A": [[2.84, 0.51, 6.6], [0.95, 1.53, 7.96], [2.84, 9.2, 7.88], [0.94, 4.1, 8.43], [0.94, 9.58, 9.56], [2.84, 3.81, 10.1], [0.95, 7.09, 10.18], [2.84, 1.29, 10.75], [2.84, 6.82, 11.87], [0.95, 1.61, 12.44], [2.84, 9.29, 12.54], [0.95, 4.11, 13.02], [0.95, 9.56, 14.24], [2.84, 3.84, 14.72], [0.95, 7.06, 14.82], [2.84, 1.34, 15.3], [2.84, 6.8, 16.53], [0.95, 1.61, 17.01], [2.84, 9.29, 17.11], [0.95, 4.11, 17.59], [0.95, 9.56, 18.81], [2.84, 3.84, 19.29], [0.95, 7.06, 19.4], [2.84, 1.34, 19.88], [2.84, 6.8, 21.1], [0.95, 1.61, 21.58], [2.84, 9.29, 21.68], [0.95, 4.11, 22.16], [0.95, 9.56, 23.38], [2.84, 3.84, 23.86], [0.95, 7.07, 23.92], [2.84, 1.38, 24.6], [2.84, 6.76, 25.61], [0.95, 1.67, 26.32], [2.84, 9.33, 26.19], [0.95, 4.18, 26.88], [0.95, 9.57, 27.88], [2.85, 3.86, 28.62], [0.95, 7.0, 28.13], [2.85, 6.19, 29.62], [2.85, 3.18, 53.79], [2.85, 4.99, 52.55], [0.95, 3.18, 52.64], [0.96, 4.99, 51.42], [2.85, 3.17, 48.8], [2.85, 4.99, 47.58], [0.96, 3.17, 47.65], [0.96, 4.99, 46.44], [2.85, 3.17, 43.93], [2.85, 4.99, 42.71], [0.96, 3.17, 42.79], [0.96, 4.99, 41.57], [2.85, 3.17, 39.06], [2.85, 4.99, 37.84], [0.96, 3.17, 37.92], [0.96, 4.99, 36.7], [2.85, 3.14, 34.17], [2.85, 4.98, 32.98], [0.96, 3.15, 33.03], [0.96, 4.98, 31.85], [2.85, 10.44, 53.79], [2.85, 1.36, 52.55], [0.95, 10.45, 52.64], [0.96, 1.36, 51.42], [2.85, 10.44, 48.8], [2.85, 1.35, 47.58], [0.96, 10.44, 47.65], [0.96, 1.35, 46.44], [2.85, 10.44, 43.93], [2.85, 1.35, 42.71], [0.96, 10.44, 42.79], [0.96, 1.35, 41.57], [2.85, 10.44, 39.06], [2.85, 1.35, 37.84], [0.96, 10.44, 37.92], [0.96, 1.35, 36.7], [2.85, 10.46, 34.15], [2.85, 1.35, 32.92], [0.96, 10.45, 33.01], [0.96, 1.36, 31.76], [2.85, 6.81, 53.79], [2.85, 8.63, 52.55], [0.95, 6.81, 52.64], [0.96, 8.63, 51.42], [2.85, 6.81, 48.8], [2.85, 8.62, 47.58], [0.96, 6.81, 47.65], [0.96, 8.62, 46.44], [2.85, 6.81, 43.93], [2.85, 8.62, 42.71], [0.96, 6.81, 42.79], [0.96, 8.62, 41.57], [2.85, 6.81, 39.06], [2.85, 8.62, 37.84], [0.96, 6.81, 37.92], [0.96, 8.62, 36.7], [2.85, 6.82, 34.17], [2.86, 8.63, 32.94], [0.96, 6.81, 33.03], [0.96, 8.63, 31.8]], "largest_force_eV_per_A": 0.026}, "notes_on_the_results": {"warnings": ["r²SCAN all but closes SnO's gap, so its edges are less sure.", "The calculated cell of GeSe differs in shape from its measured one by over 5%, so the fit and the strains may not be the real crystal's."]}, "run_times": ["structure search with the learned potential PET-MAD and D3 (100 atoms): 214 s on 16 vCPUs (AMD EPYC).", "r²SCAN+rVV10 potentials and edges of a bulk crystal in our DFT code, 2 runs (4 to 8 atoms): 7 s each on 16 vCPUs (AMD EPYC, Intel Xeon).", "HSE06 band edges of a bulk crystal in our DFT code, 2 runs (4 to 8 atoms): 8 to 10 s each on 16 vCPUs (AMD EPYC).", "r²SCAN+rVV10 relaxation of a slab in our DFT code, 3 runs (40 to 100 atoms): 34 to 255 s each on 16 vCPUs (AMD EPYC).", "r²SCAN+rVV10 single point of a slab in our DFT code, 3 runs (40 to 100 atoms): 20 to 231 s each on 16 vCPUs (AMD EPYC)."]}